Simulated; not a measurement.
{"formula": "AgInO2", "space_group": "R-3m", "property": "Seebeck coefficient against doping and temperature", "of": {"carriers": "electrons"}, "method": {"name": "Boltzmann equation at a constant relaxation time, on HSE06's bands with spin–orbit coupling, as our own script fitted them to its levels and r²SCAN's", "program": "The DFT code and BoltzTraP2 26.3.1", "known_error": "In our tests on 16 doped crystals with gaps under 1 eV in r²SCAN, it missed 66 measured coefficients by 20 μV/K in the median, and nine in ten by under 70."}, "notes": ["BoltzTraP2 interpolated the bands from 508 k-points that symmetry leaves distinct, and misses further points near the edges by about 1 meV.", "Each mass is that of one parabolic band with as many electrons and the same conductivity or Seebeck coefficient.", "The values without an axis are for grains of all orientations side by side.", "While one sign of carrier conducts, the coefficient depends on how the relaxation time changes with energy, and not on its length. The second set of values has scattering in proportion to the density of states, which in doped crystals missed measurements by more, nearly always falling short, and sometimes had the wrong sign.", "The highest power factor is sought among the dopings of 10¹⁷ to 10²¹ per cm³ that give the coefficient the carriers' own sign, and leave the Fermi level within 0.5 eV of the gap.", "Doping only moves the Fermi level in the static crystal's bands, which is crude at 10²¹ per cm³. Phonon drag and polarons are left out, and whether the crystal can be so doped or so heated isn't calculated.", "The remaining notes are on the crystal's structure and ground state.", "r²SCAN puts Cu's and Ag's filled d levels too high, so such a compound's gap is typically 0.8 to 1.5 eV too narrow, and can close."], "caution": "Some of these results are doubtful; see the notes after them.", "values": {"net_doping_per_cm3": [1e+18, 1e+19, 1e+20, 1e+21], "seebeck_coefficient_microvolt_per_K": {"300 K": [-352, -167, -47, null], "600 K": [-442, -249, -90, null], "900 K": [-496, -300, -127, null]}, "seebeck_coefficient_with_scattering_by_density_of_states_microvolt_per_K": {"300 K": [-304, -128, -28, null], "600 K": [-393, -202, -58, null], "900 K": [-445, -251, -86, null]}, "seebeck_coefficient_by_axis_microvolt_per_K": {"a": {"300 K": [-352, -167, -47, null], "600 K": [-441, -248, -90, null], "900 K": [-495, -299, -126, null]}, "c": {"300 K": [-353, -168, -48, null], "600 K": [-443, -250, -91, null], "900 K": [-497, -301, -128, null]}}, "conductivity_over_relaxation_time_1e18_per_ohm_m_s": {"300 K": [0.084, 0.84, 7.8, null], "600 K": [0.082, 0.81, 7.7, null], "900 K": [0.079, 0.79, 7.5, null]}, "conductivity_over_relaxation_time_by_axis_1e18_per_ohm_m_s": {"a": {"300 K": [0.075, 0.75, 6.9, null], "600 K": [0.073, 0.72, 6.8, null], "900 K": [0.07, 0.7, 6.6, null]}, "c": {"300 K": [0.1, 1.0, 9.6, null], "600 K": [0.1, 0.99, 9.5, null], "900 K": [0.097, 0.97, 9.3, null]}}, "undoped_seebeck_coefficient_microvolt_per_K": {"900 K": -483}, "undoped_seebeck_coefficient_with_scattering_by_density_of_states_microvolt_per_K": {"900 K": -858}, "undoped_seebeck_coefficient_by_axis_microvolt_per_K": {"a": {"900 K": -382}, "c": {"900 K": -651}}, "undoped_conductivity_over_relaxation_time_1e18_per_ohm_m_s": {"900 K": 0.00073}, "undoped_conductivity_over_relaxation_time_by_axis_1e18_per_ohm_m_s": {"a": {"900 K": 0.00068}, "c": {"900 K": 0.00081}}, "undoped_carriers_of_each_sign_per_cm3": {"900 K": 7300000000000000.0}, "fermi_level_above_the_conduction_band_bottom_eV": {"300 K": [-0.04, 0.04, 0.22, null], "600 K": [-0.14, -0.01, 0.21, null], "900 K": [-0.25, -0.07, 0.2, null]}, "conductivity_mass_in_electron_masses": {"300 K": [0.33, 0.34, 0.36, null], "600 K": [0.34, 0.35, 0.37, null], "900 K": [0.35, 0.36, 0.37, null]}, "seebeck_mass_in_electron_masses": {"300 K": [0.33, 0.33, 0.34, null], "600 K": [0.33, 0.34, 0.34, null], "900 K": [0.34, 0.34, 0.35, null]}, "highest_power_factor_over_relaxation_time_1e10_W_per_m_K2_s": {"300 K": 2.4, "600 K": 6.7, "900 K": 12}, "doping_at_that_power_factor_per_cm3": {"300 K": 2e+19, "600 K": 5e+19, "900 K": 9e+19}, "seebeck_coefficient_at_that_power_factor_microvolt_per_K": {"300 K": -133, "600 K": -132, "900 K": -134}, "gap_of_these_bands_eV": 1.61}, "structure": {"cell": {"a": 3.284, "c": 18.951}, "sites": [["Ag", "3a", 0, 0, 0], ["In", "3b", 0, 0, 0.5], ["O", "6c", 0, 0, 0.11]], "relaxed_in": "r²SCAN", "starting_structure": "a measured one from the Crystallography Open Database"}, "ground_state": {"method": "r²SCAN", "program": "dft", "energy_above_hull_meV_per_atom": 0, "magnetic_order": "none"}, "notes_on_the_results": {"notes": ["The bands are r²SCAN's, corrected by a fit to HSE06's own levels at 64 k-points. Near the edges the fit misses a point that is left out of it by about 1 meV, on average.", "The bands have a gap of 1.61 eV, against a gap of 0.72 eV in r²SCAN with spin–orbit coupling.", "Within 0.3 eV of their bottom, the conduction bands have minima at Γ (one valley).", "The undoped values hang on the gap, and the coefficient above all on the assumption that electrons and holes have the same relaxation time. At 900 K they hold only for a perfect crystal, since a real one's defects can outnumber so few carriers. At 900 K the coefficient can be tens of μV/K off, since the sums count no state over 18 kT from the Fermi level. At 300 and 600 K the gap is too wide for the sums to give them.", "A null Seebeck coefficient at one doping is where the Fermi level would lie over 0.5 eV beyond the gap, which wasn't calculated."]}, "run_times": {"this_property": ["r²SCAN+SOC single point with band energies, 3 runs (4 atoms, 432 k-points): from 11 s (bands at 28 k-points) to 17 s (bands at 80 k-points) on 4 vCPUs, summing to 44 s.", "r²SCAN+SOC single point with band energies, 2 runs (4 atoms, 432 k-points): 14 s (bands at 223 k-points) and 15 s (bands at 229 k-points) on 16 vCPUs (AMD EPYC).", "Gaussian-process model of a hybrid's correction to the bands, 3 runs: 1 to 2 s each on 4 vCPUs (AMD EPYC), summing to 5 s.", "HSE06+SOC single point with band energies, 2 runs (4 atoms, 196 k-points, light settings): 3.1 min (bands at 16 k-points) and 4.0 min (bands at 20 k-points) on 16 vCPUs (AMD EPYC).", "BoltzTraP2, band interpolation and Boltzmann transport (4 atoms, 3 bands, 508 irreducible k-points): 7 s on 4 vCPUs (AMD EPYC).", "BoltzTraP2, band interpolation and search for valleys (4 atoms, 3 bands, 508 irreducible k-points): 6 s on 4 vCPUs (AMD EPYC).", "Together these used 2.1 vCPU-hours."]}}